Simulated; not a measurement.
{"formula": "Zn4InGaO7", "space_group": "P6_3/mmc", "property": "band gap", "method": {"name": "HSE06, without phonons or spin–orbit coupling, but for the values that name the coupling", "program": "dft", "known_error": "In our tests on 31 oxides and halides of Zn, Cd, Ga, In, Ge, Sn or Sb, HSE06's gap was nearly always narrower than the measured one, by 0.55 eV on average."}, "values": {"band_gap_eV": 2.79, "gap_type": "direct", "valence_top_at": "Γ", "conduction_bottom_at": "Γ", "least_direct_gap_eV": 2.79, "band_gap_with_spin_orbit_eV": 2.77}, "measured": ["Measured on InGaZn4O7 (amorphous): optical gap 2.85 eV (298 K, nominal target composition, film Zn content differs, Tauc plot)."], "structure": {"cell": {"a": 3.279, "c": 32.831}, "sites": [["Zn", "4e", 0, 0, 0.1713], ["Zn", "4f", "1/3", "2/3", 0.0928], ["In", "2a", 0, 0, 0], ["Ga", "2c", "1/3", "2/3", 0.25], ["O", "2b", 0, 0, 0.25], ["O", "4e", 0, 0, 0.1114], ["O", "4f", "1/3", "2/3", 0.0331], ["O", "4f", "1/3", "2/3", 0.19]], "relaxed_in": "r²SCAN", "starting_structure": "a calculated one from the Materials Project"}, "ground_state": {"method": "r²SCAN", "program": "dft", "energy_above_hull_meV_per_atom": 13, "band_gap_eV": 1.54, "magnetic_order": "none"}, "notes_on_the_results": {"notes": ["The gap with spin–orbit coupling is HSE06's, less the 0.02 eV that the coupling takes from the gap in r²SCAN on this structure."]}, "run_times": {"this_property": ["HSE06 single point (26 atoms, 49 k-points): 88 s on 16 vCPUs (AMD EPYC).", "r²SCAN+SOC single point with band energies (26 atoms, 49 k-points, with a search for the band edges): 3.5 min on 16 vCPUs (AMD EPYC).", "Together these used 79 vCPU-minutes.", "Of these, the runs added for a study of the band edges with spin–orbit coupling used 55 vCPU-minutes."]}}